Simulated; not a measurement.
{"material": "ScIn₃ on Si(111)", "family": "metallic compounds on silicon and germanium", "design": {"semiconductor": "Si", "face": "(111)", "contact": "ScIn3"}, "name": "ScIn₃ on Si(111)", "semiconductor": "Si", "semiconductor_face": "(111)", "contact": "ScIn3", "contact_structure": "relaxed from COD 1539387", "contact_space_group": "Pm-3m", "spin": "none, so any magnetic order is left out", "terminating_element": null, "segregated_element": null, "method": "Periodic cells of alternating semiconductor and contact, each with two interfaces and its own orientation of the contact, which takes the strain. The learned potential PET-MAD chose each cell's endings and arrangement. Our DFT code then relaxed all but the semiconductor's middle in r²SCAN (PAW, 480 eV). A barrier joins r²SCAN's Fermi level to the bulk's HSE06 band edges through the electrostatic potential in that middle, with spin–orbit coupling in the valence edge. It and the interface energy are means of the cell's two interfaces. The interface energy is against the bulk semiconductor and the strained contact, whose strain energy is the learned potential's, at the chemical potentials given, which are in the middle of any range that is left free, and against the pure element for any added atoms. That with no reservoir has each cell at the potentials that favour it least, of those that the two crystals allow. A relaxation has settled once its forces are under 0.12 eV/Å and the next step promises under 0.03 eV, or once they are under 0.35 eV/Å and two steps have gained under 0.03 eV.", "check_against_measurements": {"summary": "This method failed its comparison with measurements on such contacts. Against published barriers of 12 compound contacts on Si and Ge, half of them sputtered nitrides and most with one reading, it was 0.30 eV off (root mean square). The difference between two contacts was 0.36 eV off, which is worse than the 0.26 eV of predicting none, and had the right sign in only 7 of 18 pairs that differ by 0.2 eV or more. Three of the nitrides, including the worst miss, had an amorphous layer at the interface, which the calculation lacks, but it fails without them too. SiGe and interface energies are unchecked. So these values are this method's, and aren't known to be a real contact's.", "properties": {}}, "notes": ["every interface is clean and at 0 K; the search lets the outer 3 to 4 Å of each crystal mix, which for a reactive metal can take up most or all of the contact, as that may be only 11 Å thick", "the search is short and can miss the lowest arrangement, and the barriers have no image lowering or band bending", "the k-mesh is shifted to leave out the zone's centre, so states at a band's very edge aren't sampled; a negative barrier means that the Fermi level lies in the band, and its size is rough", "VASP supplied the band edges' small steps from the k-mesh to the true extrema, and the spin–orbit shift"], "electron_barrier_eV": 0.31, "hole_barrier_eV": 0.8, "hse06_band_gap_eV": 1.12, "interface_energy_J_per_m2": 0.52, "interface_energy_with_no_reservoir_J_per_m2": 0.99, "values_are": "means over the cells", "cells_without_a_result": 0, "barrier_standard_error_eV": 0.1, "barrier_standard_error_is": "from the 0.14 eV by which such a contact's cells usually scatter", "chemical_potentials_against_the_elements_eV": {"Si": 0.0, "Sc": -0.81, "In": -0.27}, "cells": [{"contact_face": "(100)", "contact_strains_percent": [5.0, 1.0], "area_angstrom2": 64.1, "formula": "In28Sc14Si80", "electron_barrier_eV": 0.29, "hole_barrier_eV": 0.83, "interface_energy_J_per_m2": 0.54, "k_mesh": [4, 4, 1], "largest_force_eV_per_angstrom": 0.053, "relaxation_settled": true, "thickest_mixed_layer_angstrom": 0.0, "contact_atoms": 42, "contact_atoms_over_3.6_angstrom_from_the_semiconductors": 30, "structure_from_the_learned_potential": {"lattice_angstrom": [[0.0, 6.662, 0.0], [-9.616, -3.331, 0.0], [-3.709, -4.304, 40.149]], "species": ["In", "In", "In", "In", "In", "In", "In", "In", "Sc", "Sc", "Sc", "Sc", "Si", "Si", "Si", "Si", "Si", "Si", "Si", "Si", "Si", "Si", "Si", "Si", "Si", "Si", "Si", "Si", "Si", "Si", "Si", "Si", "Si", "Si", "Si", "Si", "Si", "Si", "Si", "Si", "Si", "Si", "Si", "Si", "Si", "Si", "Si", "Si", "Si", "Si", "Si", "Si", "Si", "Si", "Si", "Si", "Si", "Si", "Si", "Si", "Si", "Si", "Si", "Si", "Si", "Si", "Si", "Si", "Si", "Si", "Si", "Si", "Si", "Si", "Si", "Si", "Si", "Si", "Si", "Si", "Si", "Si", "Si", "Si", "Si", "Si", "Si", "Si", "Si", "Si", "Si", "Si", "Sc", "Sc", "Sc", "Sc", "In", "In", "In", "In", "In", "In", "In", "In", "Sc", "Sc", "Sc", "In", "In", "In", "In", "In", "In", "In", "In", "In", "Sc", "Sc", "Sc", "In", "In", "In"], "cartesian_positions_angstrom": [[-0.972, 5.161, -15.811], [-0.937, 1.828, -15.806], [-4.207, 1.998, -15.693], [-7.32, 1.994, -15.688], [-4.216, 5.115, -15.583], [-7.313, -1.548, -15.584], [-2.603, 0.161, -13.701], [-8.918, 0.159, -13.695], [-5.756, 0.335, -13.586], [-2.326, 3.416, -13.544], [-9.199, 3.41, -13.54], [-5.765, 3.528, -13.286], [-3.935, 2.198, -11.549], [-7.585, 2.196, -11.545], [-1.888, 5.502, -11.448], [-0.015, 2.167, -11.442], [-5.759, -1.179, -11.351], [-1.966, 3.25, -10.636], [-9.553, 3.247, -10.632], [-7.683, -0.016, -10.625], [-3.835, -0.015, -10.626], [-5.76, 3.308, -10.477], [-1.934, 3.327, -8.265], [-7.686, 0.016, -8.261], [-9.596, 3.324, -8.263], [-3.841, 0.02, -8.261], [-5.763, 3.332, -8.164], [0.002, 4.436, -7.474], [-1.913, 1.108, -7.474], [-3.832, 4.465, -7.462], [-7.697, -2.201, -7.461], [-5.765, 1.1, -7.448], [-7.693, -2.221, -5.104], [-3.846, 4.442, -5.104], [-5.77, 1.11, -5.104], [0.0, 4.442, -5.104], [-1.923, 1.11, -5.104], [-5.77, -1.11, -4.318], [-1.923, 5.552, -4.318], [-3.846, 2.221, -4.318], [-7.693, 2.221, -4.318], [0.0, 2.221, -4.318], [-5.77, -1.11, -1.963], [-1.923, 5.552, -1.963], [-3.846, 2.221, -1.963], [-7.693, 2.221, -1.963], [0.0, 2.221, -1.963], [-3.846, 0.0, -1.178], [0.0, 6.662, -1.178], [-1.923, 3.331, -1.178], [-5.77, 3.331, -1.178], [-7.693, 0.0, -1.178], [-3.846, 0.0, 1.178], [0.0, 6.662, 1.178], [-1.923, 3.331, 1.178], [-5.77, 3.331, 1.178], [-7.693, 0.0, 1.178], [-1.923, 1.11, 1.963], [-7.693, -2.221, 1.963], [0.0, 4.442, 1.963], [-3.846, 4.442, 1.963], [-5.77, 1.11, 1.963], [-1.923, 1.11, 4.318], [-7.693, -2.221, 4.318], [0.0, 4.442, 4.318], [-3.846, 4.442, 4.318], [-5.77, 1.11, 4.318], [0.0, 2.221, 5.104], [-5.77, -1.11, 5.104], [-7.693, 2.221, 5.104], [-1.923, 5.552, 5.104], [-3.846, 2.221, 5.104], [-5.772, -1.111, 7.455], [-0.015, 2.226, 7.461], [-3.857, 2.218, 7.461], [-7.703, 2.206, 7.47], [-1.928, 5.536, 7.473], [-5.786, 3.334, 8.219], [-9.622, -3.321, 8.225], [-3.844, -0.001, 8.228], [-7.698, -0.024, 8.241], [-1.941, 3.313, 8.269], [-5.794, 3.347, 10.568], [-3.816, 0.014, 10.581], [-9.612, -3.258, 10.588], [-7.707, -0.003, 10.607], [-1.918, 3.346, 10.653], [-9.608, 1.198, 11.358], [-5.754, 1.103, 11.395], [-3.886, 4.45, 11.447], [-7.702, -2.239, 11.528], [-1.902, 1.097, 11.545], [-9.519, -0.722, 13.18], [-6.092, -0.923, 13.511], [-9.477, 2.761, 13.6], [-3.22, 2.555, 13.614], [-2.982, -0.787, 13.679], [-6.338, 2.436, 13.684], [-7.945, 0.774, 15.56], [-1.385, 4.159, 15.587], [-7.919, -2.297, 15.68], [-1.409, 1.054, 15.697], [-4.678, 0.83, 15.755], [-4.675, 4.184, 15.791], [-6.26, -0.78, 17.923], [-3.069, 2.558, 17.918], [-9.467, 2.554, 17.841], [-6.324, 2.528, 17.845], [-3.012, -0.784, 17.853], [-9.47, -0.756, 17.921], [-4.666, 0.889, 20.064], [-1.455, 4.241, 20.062], [-7.879, -2.466, 20.059], [-7.877, 0.905, 20.068], [-4.668, 4.214, 20.071], [-1.454, 0.864, 20.064], [-6.266, -0.775, 22.205], [-3.052, 2.556, 22.206], [-9.466, 2.55, 22.272], [-6.322, 2.545, 22.288], [-3.004, -0.786, 22.287], [-9.472, -0.763, 22.216]]}, "structure_relaxed_in_r2scan": {"lattice_angstrom": [[0.0, 6.662, 0.0], [-9.616, -3.331, 0.0], [-3.697, -4.339, 40.211]], "species": ["In", "In", "In", "In", "In", "In", "In", "In", "Sc", "Sc", "Sc", "Sc", "Si", "Si", "Si", "Si", "Si", "Si", "Si", "Si", "Si", "Si", "Si", "Si", "Si", "Si", "Si", "Si", "Si", "Si", "Si", "Si", "Si", "Si", "Si", "Si", "Si", "Si", "Si", "Si", "Si", "Si", "Si", "Si", "Si", "Si", "Si", "Si", "Si", "Si", "Si", "Si", "Si", "Si", "Si", "Si", "Si", "Si", "Si", "Si", "Si", "Si", "Si", "Si", "Si", "Si", "Si", "Si", "Si", "Si", "Si", "Si", "Si", "Si", "Si", "Si", "Si", "Si", "Si", "Si", "Si", "Si", "Si", "Si", "Si", "Si", "Si", "Si", "Si", "Si", "Si", "Si", "Sc", "Sc", "Sc", "Sc", "In", "In", "In", "In", "In", "In", "In", "In", "Sc", "Sc", "Sc", "In", "In", "In", "In", "In", "In", "In", "In", "In", "Sc", "Sc", "Sc", "In", "In", "In"], "cartesian_positions_angstrom": [[-0.994, 5.194, -15.831], [-0.932, 1.861, -15.812], [-4.202, 2.009, -15.706], [-7.331, 2.0, -15.682], [-4.198, 5.107, -15.588], [-7.321, -1.544, -15.62], [-2.636, 0.188, -13.698], [-8.892, 0.165, -13.704], [-5.747, 0.359, -13.616], [-2.243, 3.369, -13.482], [-9.285, 3.34, -13.479], [-5.768, 3.543, -13.278], [-3.953, 2.183, -11.555], [-7.574, 2.181, -11.544], [-1.892, 5.491, -11.463], [-0.011, 2.161, -11.46], [-5.766, -1.157, -11.331], [-1.96, 3.23, -10.627], [-9.563, 3.233, -10.624], [-7.694, -0.026, -10.6], [-3.83, -0.022, -10.611], [-5.756, 3.308, -10.478], [-1.935, 3.324, -8.263], [-7.694, 0.017, -8.246], [-9.602, 3.324, -8.261], [-3.84, 0.018, -8.252], [-5.767, 3.338, -8.163], [-0.005, 4.436, -7.471], [-1.914, 1.106, -7.472], [-3.834, 4.46, -7.459], [-7.7, -2.205, -7.458], [-5.766, 1.1, -7.449], [-7.693, -2.221, -5.104], [-3.846, 4.442, -5.104], [-5.77, 1.11, -5.104], [0.0, 4.442, -5.104], [-1.923, 1.11, -5.104], [-5.77, -1.11, -4.318], [-1.923, 5.552, -4.318], [-3.846, 2.221, -4.318], [-7.693, 2.221, -4.318], [0.0, 2.221, -4.318], [-5.77, -1.11, -1.963], [-1.923, 5.552, -1.963], [-3.846, 2.221, -1.963], [-7.693, 2.221, -1.963], [0.0, 2.221, -1.963], [-3.846, 0.0, -1.178], [0.0, 6.662, -1.178], [-1.923, 3.331, -1.178], [-5.77, 3.331, -1.178], [-7.693, 0.0, -1.178], [-3.846, 0.0, 1.178], [0.0, 6.662, 1.178], [-1.923, 3.331, 1.178], [-5.77, 3.331, 1.178], [-7.693, 0.0, 1.178], [-1.923, 1.11, 1.963], [-7.693, -2.221, 1.963], [0.0, 4.442, 1.963], [-3.846, 4.442, 1.963], [-5.77, 1.11, 1.963], [-1.923, 1.11, 4.318], [-7.693, -2.221, 4.318], [0.0, 4.442, 4.318], [-3.846, 4.442, 4.318], [-5.77, 1.11, 4.318], [0.0, 2.221, 5.104], [-5.77, -1.11, 5.104], [-7.693, 2.221, 5.104], [-1.923, 5.552, 5.104], [-3.846, 2.221, 5.104], [-5.768, -1.111, 7.45], [-0.01, 2.224, 7.456], [-3.852, 2.219, 7.454], [-7.699, 2.205, 7.463], [-1.924, 5.538, 7.469], [-5.781, 3.329, 8.205], [-9.615, -3.326, 8.233], [-3.84, -0.003, 8.222], [-7.695, -0.027, 8.237], [-1.934, 3.311, 8.26], [-5.785, 3.339, 10.553], [-3.807, 0.005, 10.574], [-9.598, -3.246, 10.595], [-7.693, -0.01, 10.594], [-1.92, 3.334, 10.632], [-9.603, 1.18, 11.337], [-5.748, 1.096, 11.381], [-3.872, 4.439, 11.435], [-7.672, -2.258, 11.557], [-1.899, 1.078, 11.57], [-9.517, -0.689, 13.212], [-6.049, -0.936, 13.54], [-9.485, 2.82, 13.566], [-3.262, 2.556, 13.624], [-2.983, -0.784, 13.685], [-6.351, 2.456, 13.672], [-7.948, 0.813, 15.57], [-1.38, 4.171, 15.628], [-7.925, -2.287, 15.682], [-1.406, 1.039, 15.686], [-4.682, 0.867, 15.777], [-4.664, 4.217, 15.798], [-6.278, -0.758, 17.929], [-3.064, 2.574, 17.926], [-9.475, 2.552, 17.923], [-6.332, 2.535, 17.851], [-3.01, -0.777, 17.875], [-9.468, -0.758, 17.921], [-4.653, 0.872, 20.09], [-1.481, 4.248, 20.1], [-7.865, -2.444, 20.094], [-7.871, 0.904, 20.095], [-4.682, 4.194, 20.089], [-1.462, 0.916, 20.096], [-6.28, -0.765, 22.244], [-3.057, 2.571, 22.255], [-9.47, 2.549, 22.281], [-6.315, 2.534, 22.33], [-3.015, -0.776, 22.324], [-9.472, -0.76, 22.279]]}}, {"contact_face": "(111)", "contact_strains_percent": [5.0, 5.0], "area_angstrom2": 38.4, "formula": "In16Sc8Si48", "electron_barrier_eV": 0.34, "hole_barrier_eV": 0.78, "interface_energy_J_per_m2": 0.5, "rough_electron_barriers_at_the_semiconductors_upper_and_lower_faces_from_the_field_in_its_middle_eV": [0.42, 0.26], "k_mesh": [6, 6, 1], "largest_force_eV_per_angstrom": 0.041, "relaxation_settled": true, "thickest_mixed_layer_angstrom": 0.0, "contact_atoms": 24, "contact_atoms_over_3.6_angstrom_from_the_semiconductors": 16, "structure_from_the_learned_potential": {"lattice_angstrom": [[0.0, 6.662, 0.0], [-5.77, -3.331, 0.0], [-1.983, -0.092, 39.981]], "species": ["In", "Sc", "In", "In", "In", "In", "Sc", "Sc", "Si", "Si", "Si", "Si", "Si", "Si", "Si", "Si", "Si", "Si", "Si", "Si", "Si", "Si", "Si", "Si", "Si", "Si", "Si", "Si", "Si", "Si", "Si", "Si", "Si", "Si", "Si", "Si", "Si", "Si", "Si", "Si", "Si", "Si", "Si", "Si", "Si", "Si", "Si", "Si", "Si", "Si", "Si", "Si", "Si", "Si", "Si", "Si", "Sc", "Sc", "In", "In", "In", "In", "Sc", "In", "Sc", "In", "In", "In", "Sc", "In", "In", "In"], "cartesian_positions_angstrom": [[-1.212, 1.425, -16.288], [-4.132, -0.268, -16.364], [-1.385, 4.789, -16.144], [-4.114, 3.133, -16.138], [-0.263, 3.085, -13.918], [-3.203, 1.32, -13.908], [-0.354, -0.235, -13.658], [-3.228, -1.984, -13.476], [-5.696, -1.139, -11.428], [-3.812, 2.273, -11.454], [-1.824, 5.604, -11.403], [-3.778, 0.02, -10.621], [-1.862, 3.36, -10.631], [-5.706, 3.341, -10.555], [-3.848, 0.0, -8.253], [-1.927, 3.329, -8.262], [0.003, 6.659, -8.204], [-1.931, 1.113, -7.465], [-3.838, 4.445, -7.462], [-0.004, 4.428, -7.463], [-1.923, 1.11, -5.104], [-3.846, -2.221, -5.104], [0.0, 4.442, -5.104], [0.0, 2.221, -4.318], [-1.923, -1.11, -4.318], [-3.846, 2.221, -4.318], [0.0, 2.221, -1.963], [-1.923, -1.11, -1.963], [-3.846, 2.221, -1.963], [-3.846, 0.0, -1.178], [0.0, 6.662, -1.178], [-1.923, 3.331, -1.178], [-3.846, 0.0, 1.178], [0.0, 6.662, 1.178], [-1.923, 3.331, 1.178], [-1.923, 1.11, 1.963], [-3.846, -2.221, 1.963], [0.0, 4.442, 1.963], [-1.923, 1.11, 4.318], [-3.846, -2.221, 4.318], [0.0, 4.442, 4.318], [0.0, 2.221, 5.104], [-1.923, -1.11, 5.104], [-3.846, 2.221, 5.104], [-0.012, 2.21, 7.461], [-1.925, 5.541, 7.461], [-3.847, 2.222, 7.467], [-5.776, 3.322, 8.242], [-1.922, 3.33, 8.255], [-3.856, -0.009, 8.232], [-5.787, -3.289, 10.598], [-1.939, 3.387, 10.615], [-3.88, 0.003, 10.595], [-1.972, 1.146, 11.398], [0.01, 4.507, 11.471], [-3.872, -2.205, 11.454], [-4.076, -0.25, 13.453], [-4.244, 3.09, 13.834], [-1.271, 4.646, 13.908], [-1.247, 1.457, 13.915], [-3.268, 1.275, 16.179], [-3.295, -1.887, 16.208], [-0.325, 2.99, 16.38], [-0.374, -0.364, 16.316], [-2.256, -0.354, 18.771], [0.621, 4.657, 18.803], [-2.322, 2.988, 18.722], [0.646, 1.308, 18.776], [-4.17, 2.994, 21.253], [-1.3, 1.314, 21.212], [-4.184, -0.35, 21.228], [-1.341, 4.714, 21.304]]}, "structure_relaxed_in_r2scan": {"lattice_angstrom": [[0.0, 6.662, 0.0], [-5.77, -3.331, 0.0], [-2.043, -0.215, 39.976]], "species": ["In", "Sc", "In", "In", "In", "In", "Sc", "Sc", "Si", "Si", "Si", "Si", "Si", "Si", "Si", "Si", "Si", "Si", "Si", "Si", "Si", "Si", "Si", "Si", "Si", "Si", "Si", "Si", "Si", "Si", "Si", "Si", "Si", "Si", "Si", "Si", "Si", "Si", "Si", "Si", "Si", "Si", "Si", "Si", "Si", "Si", "Si", "Si", "Si", "Si", "Si", "Si", "Si", "Si", "Si", "Si", "Sc", "Sc", "In", "In", "In", "In", "Sc", "In", "Sc", "In", "In", "In", "Sc", "In", "In", "In"], "cartesian_positions_angstrom": [[-1.228, 1.466, -16.294], [-4.102, -0.23, -16.344], [-1.325, 4.825, -16.172], [-4.134, 3.149, -16.113], [-0.294, 3.073, -13.916], [-3.17, 1.274, -13.899], [-0.359, -0.256, -13.675], [-3.227, -1.996, -13.515], [-5.713, -1.13, -11.428], [-3.821, 2.257, -11.474], [-1.851, 5.589, -11.407], [-3.795, 0.019, -10.611], [-1.868, 3.344, -10.621], [-5.712, 3.342, -10.574], [-3.855, -0.001, -8.25], [-1.938, 3.326, -8.257], [-0.006, 6.655, -8.214], [-1.932, 1.108, -7.461], [-3.844, 4.44, -7.461], [-0.006, 4.426, -7.461], [-1.923, 1.11, -5.104], [-3.846, -2.221, -5.104], [0.0, 4.442, -5.104], [0.0, 2.221, -4.318], [-1.923, -1.11, -4.318], [-3.846, 2.221, -4.318], [0.0, 2.221, -1.963], [-1.923, -1.11, -1.963], [-3.846, 2.221, -1.963], [-3.846, 0.0, -1.178], [0.0, 6.662, -1.178], [-1.923, 3.331, -1.178], [-3.846, 0.0, 1.178], [0.0, 6.662, 1.178], [-1.923, 3.331, 1.178], [-1.923, 1.11, 1.963], [-3.846, -2.221, 1.963], [0.0, 4.442, 1.963], [-1.923, 1.11, 4.318], [-3.846, -2.221, 4.318], [0.0, 4.442, 4.318], [0.0, 2.221, 5.104], [-1.923, -1.11, 5.104], [-3.846, 2.221, 5.104], [-0.015, 2.221, 7.46], [-1.93, 5.549, 7.456], [-3.849, 2.228, 7.464], [-5.777, 3.326, 8.227], [-1.922, 3.337, 8.25], [-3.853, -0.003, 8.239], [-5.789, -3.274, 10.572], [-1.94, 3.397, 10.608], [-3.88, 0.031, 10.607], [-1.945, 1.162, 11.403], [-0.002, 4.532, 11.483], [-3.876, -2.202, 11.462], [-4.063, -0.228, 13.474], [-4.201, 3.131, 13.883], [-1.264, 4.695, 13.92], [-1.18, 1.52, 13.896], [-3.258, 1.278, 16.167], [-3.269, -1.903, 16.244], [-0.316, 3.0, 16.382], [-0.398, -0.322, 16.308], [-2.242, -0.385, 18.803], [0.638, 4.656, 18.77], [-2.283, 2.936, 18.72], [0.652, 1.33, 18.773], [-4.173, 2.939, 21.25], [-1.31, 1.257, 21.246], [-4.211, -0.432, 21.225], [-1.288, 4.648, 21.304]]}}], "notes_on_the_results": {"notes": ["the search could add or remove atoms at the chemical potentials given, as if from a reservoir, and the interface energy includes what that gained; had the two crystals been their only source, with pure elements left over, the same cells would give 0.99 J/m², or less if those elements reacted in turn"]}, "run_times": ["structure search with the learned potential PET-MAD, 2 runs (72 to 122 atoms): 449 to 690 s each on 16 vCPUs (AMD EPYC).", "r²SCAN relaxation in our DFT code, 2 runs (72 to 122 atoms): 25 to 56 s each on 16 vCPUs (AMD EPYC).", "r²SCAN single point in our DFT code (122 atoms): 451 s on 16 vCPUs (Intel Xeon).", "r²SCAN single point in our DFT code (72 atoms): 145 s on 16 vCPUs (AMD EPYC)."]}